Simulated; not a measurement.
{"formula": "Cs2Y2US6", "space_group": "C2/m", "property": "effective masses", "method": {"name": "r²SCAN+rVV10 without spin–orbit coupling or phonons, as the bare bands' conductivity masses, averaged over each edge's carriers at 300 K", "program": "The DFT code and BoltzTraP2 26.3.1"}, "notes": ["A carrier's mass is the harmonic mean over directions.", "The distance to the next band is the least at one k-point, among the states within 0.1 eV of the edge.", "The masses are averaged over magnetic domains.", "The moments are held in their order, which a real crystal may have lost at 300 K. Another order, even of nearly the same energy, can halve or double a heavy mass.", "Values are capped at 50 mₑ. A heavier mass is only rough, and the interpolation's noise can make it far too light.", "In reality an actinide's 5f bands are much changed by spin–orbit coupling and by correlation, which are left out, so the figures for any edge that is made of them are only a rough guide.", "The remaining notes are on the crystal's structure and ground state.", "A partly filled 5f shell has several states in r²SCAN, and a calculation can end in one that is up to 0.1 eV per atom above the lowest, with another gap and another ranking of the magnetic orders.", "The ground state's moments on uranium are the spins alone, without the orbital moments that spin–orbit coupling brings. The real moments on uranium, and their order, may be quite different, or they may vanish.", "r²SCAN puts the filled 5f levels of uranium too high and the empty ones too low, so the real gap may be much wider than r²SCAN's.", "With spin–orbit coupling a gap in r²SCAN+rVV10 is usually too narrow, so it needn't be nearer the real one than the gap without.", "r²SCAN+rVV10 can choose the wrong magnetic order, or give one to a crystal that really has none."], "caution": "Some of these results are doubtful; see the notes after them.", "values": {"electron_mass_mₑ": 30, "electron_masses_by_direction_mₑ": {"along a": 17, "along b": 29, "normal to the ab plane": "over 50"}, "electron_density_of_states_mass_mₑ": 12, "effective_density_of_conduction_states_at_300_K_per_cm3": 1.1e+21, "distance_to_the_next_conduction_band_of_its_spin_eV": 0.18, "hole_mass_mₑ": "over 50", "hole_masses_by_direction_mₑ": {"along b": 38, "at 2° from a": "over 50", "at 2° from the normal to the ab plane": "over 50"}, "hole_density_of_states_mass_mₑ": 18, "effective_density_of_valence_states_at_300_K_per_cm3": 1.9e+21, "distance_to_the_next_valence_band_of_its_spin_eV": 0.01}, "structure": {"cell": {"a": 6.96, "b": 12.091, "c": 8.495, "beta": 106.2}, "sites": [["Cs", "4g", 0, 0.1682, 0], ["Y", "4h", 0, 0.3333, 0.5], ["U", "2c", 0, 0, 0.5], ["S", "4i", 0.2686, 0, 0.3216], ["S", "8j", 0.225, 0.1657, 0.6787]], "relaxed_in": "r²SCAN+rVV10", "starting_structure": "a calculated one from the Alexandria database"}, "ground_state": {"method": "r²SCAN+rVV10", "program": "dft", "energy_above_hull_meV_per_atom": 0, "magnetic_order": "antiferromagnetic"}, "notes_on_the_results": {"notes": ["Electrons: 16.8 mₑ along a, 29.2 along b and 150 normal to the ab plane, with a harmonic mean of 29.9. Their density-of-states mass, with all bands and valleys, is 12.5 mₑ. At the edge's own wavevector, the next band of its spin lies 0.24 eV higher. Among the states within 0.1 eV of the edge, that vertical distance falls to about 0.18 eV.", "Holes: 38.2 mₑ along b, 63 at 2° from a and 100 at 2° from the normal to the ab plane, with a harmonic mean of 58. Their density-of-states mass, with all bands and valleys, is 17.8 mₑ. At the edge's own wavevector, the next band of its spin lies 0.03 eV lower. Among the states within 0.1 eV of the edge, that vertical distance falls to about 0.01 eV.", "The gap of these bands, 0.96 eV, is well under HSE06's, 2.84, so their edges may be other states than the real ones, or have other shapes.", "The magnetic cell is twice as large as the crystal's primitive cell. That folds the bands, so the next band can be the same one, brought from another wavevector.", "The remaining notes are on the crystal's structure and ground state.", "In its magnetic order, a distortion strains the crystal by up to 0.3%, which is averaged out in the structure that is given."], "on_the_method": {"known_error": "We have no test on magnets or on bands as narrow as its electrons' and holes', whose masses depend strongly on the functional, and whose real carriers often hop as small polarons."}}, "run_times": {"this_property": ["r²SCAN+rVV10 single point with band energies, 4 runs (22 atoms, 64 k-points, spin-polarised): from 2.1 min (bands at 46 k-points) to 4.1 min (bands at 320 k-points) on 16 vCPUs (Intel Xeon), summing to 12 min.", "BoltzTraP2, band interpolation and Boltzmann transport (22 atoms, 10 bands, 171 irreducible k-points): 2 s on 4 vCPUs (AMD EPYC).", "Together these used 3.2 vCPU-hours."]}}